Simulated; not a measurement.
{"formula": "BaZnSnS4", "space_group": "Fdd2", "property": "orbital make-up of the electronic states", "method": {"name": "r²SCAN+rVV10, with Löwdin's projections of the states", "program": "our DFT code", "known_error": "In our tests on 61 crystals, our DFT code and VASP agreed within 0.05 eV on a centre and 1 point on a share nine times in ten, but another choice of orbitals often changes a share by 10 to 60% of itself, and typically moves a centre by 0.1 eV, or by 0.3 for an early metal's d and 0.7 for a metal's p."}, "notes": ["Our DFT code projects the states on free atoms' orbitals, made orthogonal by Löwdin's method, and our own script averages over energy, so counts and shares are approximate.", "A shell's centre is the mean energy of the middle 80% of its filled states, over all its element's atoms, and its marks are the means around their 10% and 90% points. Its count includes its share of the bonds, so a formally empty shell has one too.", "In our tests against measurement (in arXiv:1505.05245 and arXiv:2007.11150), r²SCAN put the d states of Zn and Cd 1.6 to 3.2 eV too high.", "Energies are from the valence-band top, and states are counted down to −17 eV. A shell may have gaps between its marks, so its centre is a mean and needn't be a level. Weight in a distant band can pull a mark far out, and the centre too.", "The shares of the highest filled and the lowest empty state are means over any states that are degenerate with them. Those within 0.3 eV can differ, since a flatter band nearby can outweigh that state.", "The rest of the states lies in shells that aren't named, such as most elements' outer s, or in no orbital, as between the atoms. At the lowest empty state it is so large that the named shells are a poor description. Most metals' empty p shells aren't projected on, so their neighbours' counts and shares take in part of that weight.", "The empty d shell of Ba is projected on for the shares, and not for the counts.", "The d shell of Ba is wide enough to take in part of the neighbours' states, so its weight in the filled states can be too high.", "These states are calculated without spin–orbit coupling, which would split Ba 5p and Sn 5p.", "The remaining notes are on the crystal's structure and ground state.", "The gap in r²SCAN+rVV10 is typically 20 to 30% too narrow, by our tests."], "structure": {"cell": {"a": 21.391, "b": 21.868, "c": 12.689}, "sites": [["Ba", "8a", 0, 0, 0.0034], ["Ba", "8a", 0, 0, 0.5], ["Ba", "16b", 0.001, 0.2482, 0.0019], ["Zn", "16b", 0.0723, 0.1253, 0.2143], ["Zn", "16b", 0.1115, 0.1246, 0.7501], ["Sn", "16b", 0.0701, 0.375, 0.2917], ["Sn", "16b", 0.1132, 0.3757, 0.752], ["S", "16b", 0.0277, 0.3759, 0.6327], ["S", "16b", 0.0327, 0.124, 0.8718], ["S", "16b", 0.0457, 0.1261, 0.3886], ["S", "16b", 0.0482, 0.3742, 0.1083], ["S", "16b", 0.1248, 0.4573, 0.3776], ["S", "16b", 0.1263, 0.4569, 0.8791], ["S", "16b", 0.125, 0.0431, 0.1294], ["S", "16b", 0.1245, 0.0432, 0.6266]], "relaxed_in": "r²SCAN+rVV10", "starting_structure": "a measured one from the Crystallography Open Database"}, "values": {"filled_shells": {"Ba 5p": {"electrons_per_atom": 6.0, "centre_eV": -11.57, "lower_mark_eV": -12.4, "upper_mark_eV": -10.9}, "Zn 3d": {"electrons_per_atom": 10.0, "centre_eV": -5.66, "lower_mark_eV": -6.0, "upper_mark_eV": -5.0}, "Sn 5s": {"electrons_per_atom": 1.2, "centre_eV": -8.0, "lower_mark_eV": -13.1, "upper_mark_eV": -4.9}, "Sn 5p": {"electrons_per_atom": 2.0, "centre_eV": null, "lower_mark_eV": null, "upper_mark_eV": -1.9}, "S 3p": {"electrons_per_atom": 5.0, "centre_eV": -1.7, "lower_mark_eV": -4.5, "upper_mark_eV": -0.4}}, "shares_within_0.3_eV_of_the_valence_band_top_percent": {"S 3p": 93, "Zn 3d": 3, "Ba 5d": 1, "the rest": 3}, "shares_within_0.3_eV_of_the_conduction_band_bottom_percent": {"S 3p": 42, "Sn 5s": 32, "Ba 5d": 10, "Sn 5p": 2, "the rest": 14}, "shares_of_the_highest_filled_state_percent": {"S 3p": 94, "Zn 3d": 3, "Ba 5d": 1, "the rest": 2}, "shares_of_the_lowest_empty_state_percent": {"S 3p": 34, "Sn 5s": 22, "Sn 5p": 1, "Ba 5d": 1, "the rest": 42}}, "ground_state": {"method": "r²SCAN+rVV10", "program": "our DFT code", "energy_above_hull_meV_per_atom": 10, "magnetic_order": "none"}, "notes_on_the_results": {"notes": ["Part of Sn 5p lies far down, among the s bands, which pull its lower mark down to −12.2 eV, and can pull its centre too, which comes out at −5.49 eV, so neither is given as a value.", "The highest energy at which Ba 5p holds most of the states is −10.75 eV, and the next band begins 4.15 eV above that."]}, "run_times": {"this_property": ["Our DFT code, r²SCAN+rVV10 single point with density of states, 2 runs (56 atoms, 3×3×3 k-mesh, 6×6×6 k-mesh for the density of states): 14 to 16 min each on 16 vCPUs (AMD EPYC).", "Of these, the runs added for the analysis of the shells (methods run: r²SCAN+rVV10) used 4.4 vCPU-hours.", "Of these, the runs added for the analysis of the band edges (methods run: r²SCAN+rVV10) used 3.8 vCPU-hours.", "A calculation may also rest on runs that weren't added for it."]}}